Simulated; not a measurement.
{"formula": "CaCoSi2O6", "space_group": "C2/c", "property": "orbital make-up of the electronic states", "method": {"name": "r²SCAN+U (U = 2.3 eV on Co), with Löwdin's projections of the states", "program": "our DFT code", "known_error": "In our tests on eleven compounds of Cr to Ni, VASP's U, which acts on other orbitals than our DFT code's, gave the d states 1 to 9 points more of the valence edge, in one made the lowest empty state another band's, and moved the d states' centre up by up to 0.4 eV and the anion's p down by up to 0.6 in the five where those were compared, while another choice of orbitals often changes a share by 10 to 60% of itself."}, "notes": ["Our DFT code projects the states on free atoms' orbitals, made orthogonal by Löwdin's method, and our own script averages over energy, so counts and shares are approximate.", "A shell's centre is the mean energy of the middle 80% of its filled states, over all its element's atoms, and its marks are the means around their 10% and 90% points. Its count includes its share of the bonds, so a formally empty shell has one too.", "What a shell has below the lowest energy that is counted, as in the 2s bands of N, O and F, is left out, so its count can be short.", "Energies are from the valence-band top, and states are counted down to −12 eV. A shell may have gaps between its marks, so its centre is a mean and needn't be a level. Weight in a distant band can pull a mark far out, and the centre too.", "The U lowers the filled states of the shell that it acts on and raises the empty ones, so these figures depend on its size.", "The shares of the highest filled and the lowest empty state are means over any states that are degenerate with them. Those within 0.3 eV can differ, since a flatter band nearby can outweigh that state.", "The rest of the states lies in shells that aren't named, such as most elements' outer s, or in no orbital, as between the atoms. Most metals' empty p shells aren't projected on, so their neighbours' counts and shares take in part of that weight.", "The empty d shell of Ca is projected on for the shares, and not for the counts.", "The d shell of Ca is wide enough to take in part of the neighbours' states, so its weight in the filled states can be too high.", "The remaining notes are on the crystal's structure and ground state.", "In our tests on oxides, the gap in r²SCAN with a U missed measured ones by 0.5 eV on average, and was about as often too wide as too narrow.", "r²SCAN+U can choose the wrong magnetic order, or give one to a crystal that really has none."], "caution": "The crystal's structure or ground state is in some doubt; see the notes after the results.", "values": {"filled_shells": {"Co 3d": {"electrons_per_atom": 7.2, "centre_eV": -2.31, "lower_mark_eV": -5.3, "upper_mark_eV": -0.2}, "Si 3p": {"electrons_per_atom": 0.9, "centre_eV": -5.64, "lower_mark_eV": -8.2, "upper_mark_eV": -2.6}, "O 2p": {"electrons_per_atom": 5.2, "centre_eV": -3.88, "lower_mark_eV": -7.1, "upper_mark_eV": -1.6}}, "shares_within_0.3_eV_of_the_valence_band_top_percent": {"Co 3d": 78, "O 2p": 20, "Si 3p": 1, "the rest": 1}, "shares_within_0.3_eV_of_the_conduction_band_bottom_percent": {"Co 3d": 94, "O 2p": 3, "Ca 3d": 1, "the rest": 2}, "shares_of_the_highest_filled_state_percent": {"Co 3d": 80, "O 2p": 19, "Si 3p": 1, "the rest": 1}, "shares_of_the_lowest_empty_state_percent": {"Co 3d": 94, "O 2p": 2, "Ca 3d": 1, "Si 3p": 1, "the rest": 2}}, "structure": {"cell": {"a": 9.813, "b": 8.95, "c": 5.263, "beta": 105.63}, "sites": [["Ca", "4e", 0, 0.2016, 0.25], ["Co", "4e", 0, 0.5927, 0.25], ["Si", "8f", 0.213, 0.0927, 0.768], ["O", "8f", 0.1173, 0.4107, 0.1469], ["O", "8f", 0.1387, 0.249, 0.6765], ["O", "8f", 0.1497, 0.0186, 0.0041]], "relaxed_in": "r²SCAN+U (U = 2.3 eV on Co)", "starting_structure": "a measured one from the Crystallography Open Database"}, "ground_state": {"method": "r²SCAN+U", "program": "our DFT code", "energy_above_hull_meV_per_atom": 0, "magnetic_order": "antiferromagnetic"}, "notes_on_the_results": {"notes": ["The remaining notes are on the crystal's structure and ground state.", "The electrons with a U may settle in several states, and this is the lowest that a search found in this cell."]}, "run_times": {"this_property": ["Our DFT code, r²SCAN+U single point with density of states, 2 runs (40 atoms, 45 k-points, 462-point k-mesh for the density of states, spin-polarised): 1.9 to 2.5 min each on 16 vCPUs (AMD EPYC).", "Of these, the runs added for the analysis of the shells used 30 vCPU-minutes.", "Of these, the runs added for the analysis of the band edges used 40 vCPU-minutes."]}}